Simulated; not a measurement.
{"formula": "Li2Ta4O11", "space_group": "R-3c", "property": "surface energy and band edges", "of": {"face": "(1 0 -1 1)", "terminations": ["TaO2, with 2 O at 0.48 Å beneath it as cut", "2 O, with Ta at 0.09 Å beneath it as cut"]}, "method": {"name": "r²SCAN on a slab", "program": "dft"}, "notes": ["The cut breaks 13.0 Ta–O (1.97 to 2.47 Å) and 2.6 Li–O (2.16 Å) bonds per nm², for the two new faces together.", "The slab's two sides differ, so its energy and stress are their means, and any pair of numbers is in the order of the terminations.", "The slab is bare and stoichiometric. A learned potential (PET-OMat) chose its cut.", "The values leave out spin–orbit coupling.", "The remaining notes are on the crystal's structure and ground state.", "In a wide-gap oxide of Ti, V, Nb, Ta, Mo or W, the gap in r²SCAN is typically 0 to 15% below the measured edge of absorption, by our tests.", "With spin–orbit coupling a gap in r²SCAN is usually too narrow, so it needn't be nearer the real one than the gap without."], "caution": "Some of these results are doubtful; see the notes after them.", "structure": {"cell": {"a": 6.219, "c": 36.579}, "sites": [["Li", "12c", 0, 0, 0.1476], ["Ta", "6b", 0, 0, 0], ["Ta", "18e", 0.3586, 0, 0.25], ["O", "12c", 0, 0, 0.0933], ["O", "18e", 0.756, 0, 0.25], ["O", "36f", 0.0575, 0.2872, 0.531]], "relaxed_in": "r²SCAN", "starting_structure": "a calculated one from the Materials Project", "slab": {"atoms": 102, "thickness_A": 16.0, "surface_cell": {"a": 6.22, "b": 12.71, "gamma": 104.2}}}, "values": {"mean_surface_energy_J_per_m2": null, "ionisation_energy_eV": null, "electron_affinity_eV": null}, "ground_state": {"method": "r²SCAN", "program": "dft", "energy_above_hull_meV_per_atom": 31, "magnetic_order": "none"}, "notes_on_the_results": {"notes": ["As cut, the slab has an electric field inside, from a polar cut or from charge that passes between its sides, and it wasn't relaxed. Another termination of this face needn't have one. Such a field tilts a slab's levels, and makes its energy depend on its thickness. So its figures are unreliable, and none is given as a value."], "on_the_method": {"known_error": "None applies, since it gives no value."}}, "run_times": {"this_property": ["The learned potential PET-OMat, first guess at the structure, which DFT may not use (34 atoms): 10 s on 4 vCPUs (AMD EPYC).", "The learned potential PET-OMat, screening and relaxations of candidate slabs, 5 runs: from 2.3 min (at most 128 atoms, 1 face) to 10 min (at most 200 atoms, 5 faces) on 16 vCPUs (AMD EPYC), summing to 31 min.", "r²SCAN relaxation in a fixed cell, 4 runs (6 k-points, cell with vacuum): from 47 s (68 atoms, 8 steps) to 4.7 min (170 atoms, 13 steps) on 16 vCPUs (AMD EPYC), summing to 8.1 min.", "r²SCAN single point, 19 runs: from 12 s (68 atoms, 2 k-points, cell with vacuum) to 9.8 min (136 atoms, 54 k-points, cell with vacuum) on 16 vCPUs (AMD EPYC), summing to 38 min.", "r²SCAN single point, 3 runs (34 atoms): from 26 s (40 k-points) to 32 s (48 k-points) on 4 vCPUs (AMD EPYC), summing to 85 s.", "r²SCAN single point with band energies, 2 runs (8 k-points, cell with vacuum): 2.2 min (102 atoms, bands at 17 k-points) and 3.5 min (170 atoms, bands at 14 k-points) on 16 vCPUs (AMD EPYC).", "r²SCAN single point with band energies, 2 runs (34 atoms, bands at 1 k-point): 9 s (16 k-points) and 12 s (25 k-points) on 4 vCPUs (AMD EPYC).", "HSE06 single point (34 atoms, 16 k-points): 19 s on 16 vCPUs (AMD EPYC).", "HSE06 single point, 2 runs (2 k-points, cell with vacuum): 46 s (68 atoms) and 80 s (102 atoms) on 16 vCPUs (AMD EPYC).", "Together these used 23 vCPU-hours.", "These runs were for 6 cuts of its faces together."]}}